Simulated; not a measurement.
{"step": "HCN* → CH* + N*", "face": "Ti₅Si₃(0001)", "about": "Part of a network of reactions for the thermal atomic layer deposition of Ti5Si3 on itself. The slab was cut from the crystal at rev-vdW-DF2's lattice (a = 7.444, c = 5.105 Å), and is 7.7 Å thick, with its lowest 53% of atoms held and Si and Ti outermost. In rev-vdW-DF2 it had the lowest surface energy of 13 endings of 3 low-index faces that aren't polar, each in its smallest cell, at chemical potentials midway between those of the film's equilibria with its two neighbouring solids. It's a magnet in rev-vdW-DF2, with up to 0.3 μB on an atom, and the learned potentials that proposed its structures take no spin. In rev-vdW-DF2's tests of this slab with Cl, CO and an adatom, a finer k-mesh than the energies' moved an energy of adsorption by up to 0.005 eV (0.2%), and more held layers by 0.08 eV (3.8%), where the percentages are of those energies' mean size. The moments lie in the slab's held underside, and the calculated crystal has none. They vary by a few μB a cell with the method and the k-mesh, at little cost in energy. r²SCAN+rVV10 would make the clean slab a stronger magnet, and 10 meV an atom lower than without spin, but that state isn't used.", "method": "Plane-wave PAW DFT in our DFT code. rev-vdW-DF2 made the structures and vibrations, from starts that learned potentials proposed, and r²SCAN+rVV10, optB88-vdW and RPBE are single points on those structures. optB88-vdW is close kin to rev-vdW-DF2, so their agreement shows little, and RPBE has no dispersion, so it binds large fragments too weakly. A star marks what is adsorbed. Each fragment is alone in its cell on a clean face, where a film that grows is crowded and rough. Energies are electronic, with no zero-point energy unless they say so. The slab is Ti54Si36, with its lowest 48 atoms held, in a cell of 1.44 nm² by 22.5 Å, with a dipole correction. Its k-mesh is 2×2 shifted for structures and 3×3 shifted for energies, which are extrapolated from a Gaussian smearing of 0.2 eV. Each energy had a search for lower electronic states. rev-vdW-DF2's also tested for a magnet, and the other methods have spin only where it found one. Wavenumbers are with the slab held still, so by the reduced mass the stretch of a bond to one of its atoms is too low, by up to about half where that atom is much the lighter. Reactants and products are each at their lowest found, and apart, from runs that aren't among those timed here. Free molecules and solids were relaxed in rev-vdW-DF2 too, in cells and meshes of their own, and each method has one cutoff for them and the slab. Atoms count as bonded within 1.22 times the sum of their covalent radii plus 0.1 Å, and hollows of different stacking aren't told apart.", "search": "The learned potential PET-MAD began 18 scans and 40 guesses with the bonds half made, and refined the lowest, which it also tried at 24 other places. Another learned potential climbed from 32 copies of the lowest tops. DFT tried 1 of the lowest paths, and a lower one may exist. Moves between sites and conformers are taken to be faster than the step. One calculator jumped between all these structures, which is the likely cause of any warning on its trajectory's energy.", "known_errors": ["Against 15 barriers of small molecules on Ru, Rh, Ir and NiAl, derived from measurements (three are those of functionals that match molecular beams, one of them RPBE), the mean absolute error was 0.41 eV (46% of the mean size) in rev-vdW-DF2, 0.50 (55%) in r²SCAN+rVV10, 0.35 (39%) in optB88-vdW and 0.16 (18%) in RPBE. On average rev-vdW-DF2 put the 7 from the gas 0.56 eV (77%) too low, the 5 splittings on the surface 0.29 eV (31%) too low and the 3 recombinations 0.28 eV (22%) too high. In rev-vdW-DF2, 29 differences between them of over 0.2 eV (0.87 on average) were 58% off, and 86% had the right sign. So rev-vdW-DF2 missed our pass mark (0.2 eV and 25%, with differences under 50% off and 85% right in sign). RPBE met it. Trends between faces are barely tested. No measured case had a halogen, a precursor or a large ligand, or was on Mo or a silicide.", "A random 162 steps were searched again on PET-MAD alone, about three times as hard and from another seed. In rev-vdW-DF2 its top was over 0.1 eV lower (about 14% of a typical barrier) in 24, and that much higher in 11. Only 10 of the lower ones were converged saddles that lead to the products, and those were at most 0.5 eV lower.", "As a test of the program alone, VASP made r²SCAN+rVV10 single points on the same structures for 1099 steps of smaller fragments without spin. Its barriers differed from our DFT code's by a mean 0.004 eV (0.6% of their mean size), and by at most 0.03."], "outcome": "The top is a saddle that was converged on DFT's forces, with a negative curvature along its mode. DFT relaxations from its two sides gave the structures before and after it. Those could stop at 0.05 eV/Å, so either may be a shelf and no true minimum.", "top_above_the_reactants_eV": {"rev-vdW-DF2": 1.58, "r²SCAN+rVV10": 1.64, "optB88-vdW": 1.51, "RPBE": 1.6, "range": "0.13 eV, 8% of their mean size (0.13 eV without RPBE)"}, "top_above_the_free_molecule_eV": {"rev-vdW-DF2": -2.62, "r²SCAN+rVV10": -2.79, "optB88-vdW": -2.55, "RPBE": -1.63, "range": "1.16 eV, 48% of their mean size (0.24 eV without RPBE)", "signs": "agree"}, "reaction_energy_eV": {"rev-vdW-DF2": -2.21, "r²SCAN+rVV10": -2.31, "optB88-vdW": -2.29, "RPBE": -1.87, "range": "0.44 eV, 20% of their mean size (0.10 eV without RPBE)", "signs": "agree"}, "rates": {"about": "By transition-state theory, at kT/h over the highest in free energy of the top and the two sides, with no tunnelling, diffusion or count of equivalent paths. Where two fragments meet, a constant is per site, and is to be multiplied by both coverages. The adsorbate's atoms vibrate harmonically on a rigid slab, with imaginary modes and those under 50 cm⁻¹ raised to that, which understates the entropy of what is loosely bound.", "°C": [200, 300, 400], "forward": {"rev-vdW-DF2_zero_point_change_to_the_top_eV": -0.08, "rev-vdW-DF2_prefactor_over_the_top_at_300_°C_per_s": "1.1e+13", "log10_rate_constant_per_s": {"rev-vdW-DF2": [-3.0, -0.2, 1.9], "r²SCAN+rVV10": [-3.6, -0.6, 1.5], "optB88-vdW": [-2.2, 0.5, 2.4], "RPBE": [-3.2, -0.3, 1.8], "range": [1.4, 1.1, 0.9], "range_without_RPBE": [1.4, 1.1, 0.9]}}, "backward": {"rev-vdW-DF2_zero_point_change_to_the_top_eV": 0.01, "rev-vdW-DF2_prefactor_over_the_top_at_300_°C_per_s": "5.3e+12", "log10_rate_constant_per_s": {"rev-vdW-DF2": [-27.8, -20.7, -15.7], "r²SCAN+rVV10": [-29.4, -22.1, -16.9], "optB88-vdW": [-27.9, -20.8, -15.8], "RPBE": [-24.3, -17.8, -13.3], "range": [5.1, 4.3, 3.6], "range_without_RPBE": [1.6, 1.4, 1.2]}}, "from_the_gas": {"about": "Of an ideal gas that is trapped at every collision, and then either leaves or takes this step, on 15 sites a nm².", "collisions_per_site_and_s_at_10_Pa": [16000.0, 14000.0, 13000.0], "log10_chance_per_collision": {"rev-vdW-DF2": [0.0, 0.0, 0.0], "r²SCAN+rVV10": [0.0, 0.0, 0.0], "optB88-vdW": [0.0, 0.0, 0.0], "RPBE": [0.0, 0.0, 0.0], "range": [0.0, 0.0, 0.0], "range_without_RPBE": [0.0, 0.0, 0.0]}}}, "in_rev-vdW-DF2": {"apart": {"HCN*": "C to 1 Si and 2 Ti; N to 3 Ti", "CH*": "C to 1 Si and 3 Ti", "N*": "N to 6 Ti"}, "along_the_path": {"before": {"eV_against_the_top_on_the_structures_mesh": -1.59, "parting_C1–N3_Å": 1.38, "bonded": "C to 1 Si and 2 Ti; N to 3 Ti"}, "top": {"eV_against_the_top_on_the_structures_mesh": 0.0, "parting_C1–N3_Å": 2.23, "bonded": "C to 1 Si and 2 Ti; N to 3 Ti"}, "after": {"eV_against_the_top_on_the_structures_mesh": -1.17, "parting_C1–N3_Å": 3.42, "bonded": "C to 2 Si and 2 Ti; N to 3 Ti"}}, "at_the_top": {"bonds_to_the_slab_Å": {"C1–Si(s)": [1.85], "C1–Ti(s)": [1.98, 2.57], "N3–Ti(s)": [1.84, 1.87, 2.19]}, "own_bonds_Å": {"C1–H2": 1.1}, "bader_charge_e": -2.4, "bader_charges_e": {"C1": -1.18, "H2": 0.08, "N3": -1.29}, "work_function_eV": {"clean": 4.54, "with_it": 4.56}, "d_band_centre_of_the_bonded_atoms_when_clean_eV": 0.95, "moment_of_the_cell_μB": {"clean": 2.07, "with_it": 1.88}, "largest_move_of_a_slab_atom_Å": 0.28, "wavenumbers_cm-1": "201i 259 436 509 539 572 689 750 3061", "structure_Å": "C1 0.00 0.00 1.24; H2 0.19 0.15 2.30; N3 -1.42 1.65 0.77; Ti(s) -1.40 -0.36 -0.11; Ti(s) 0.14 2.19 -0.11; Si(s) 1.28 -0.12 -0.10; Ti(s) -2.94 2.17 -0.14"}}, "notes": ["No barrier was sought between the gas and its adsorbed state."], "doubts": ["Some of these results are doubtful; see the notes after them."], "notes_on_the_results": {"doubts": ["HCN* has no spin in r²SCAN+rVV10, which would make the slab a stronger magnet. Its energy includes rev-vdW-DF2's change with spin less the clean slab's, of -0.01 eV.", "HCN* had the program's warning on its electronic state: unconfirmed state.", "CH* has no spin in r²SCAN+rVV10, which would make the slab a stronger magnet. Its energy includes rev-vdW-DF2's change with spin less the clean slab's, of -0.02 eV.", "CH* had the program's warning on its electronic state: unconfirmed state.", "N* has no spin in r²SCAN+rVV10, which would make the slab a stronger magnet. Its energy includes rev-vdW-DF2's change with spin less the clean slab's, of -0.01 eV.", "N* had the program's warning on its electronic state: unconfirmed state.", "N* has an atom of N sunk below the slab's outer ones, and lies 1.59 eV in rev-vdW-DF2 under its lowest pose without that. Sites under a face weren't sought, so another face's or fragment's may have been missed.", "The top has no spin in r²SCAN+rVV10, which would make the slab a stronger magnet. Its energy includes rev-vdW-DF2's change with spin less the clean slab's, of -0.02 eV.", "The top had the program's warning on its electronic state: unconfirmed state."]}, "run_times": ["a search for a fragment's poses with the learned potential PET-MAD (93 atoms): 252 s on 16 vCPUs (AMD EPYC).", "a search for a step's saddles with the learned potential PET-MAD (93 atoms): 517 s on 16 vCPUs (Intel Xeon).", "rev-vdW-DF2 search for a saddle and its ends in our DFT code, with the learned potential PET-MAD choosing the steps (93 atoms): 2,042 s on 16 vCPUs (AMD EPYC).", "rev-vdW-DF2 relaxation of a slab in our DFT code (90 atoms): 360 s on 16 vCPUs (AMD EPYC).", "rev-vdW-DF2 single point on a slab in our DFT code, with a search for lower electronic states, 5 runs (90 to 93 atoms): 69 to 4,346 s each on 16 vCPUs (AMD EPYC, Intel Xeon).", "r²SCAN+rVV10 single point on a slab in our DFT code, with a search for lower electronic states, 2 runs (90 to 93 atoms): 141 to 187 s each on 16 vCPUs (AMD EPYC).", "optB88-vdW single point on a slab in our DFT code, with a search for lower electronic states, 2 runs (90 to 93 atoms): 924 to 1,603 s each on 16 vCPUs (AMD EPYC, Intel Xeon).", "RPBE single point on a slab in our DFT code, with a search for lower electronic states, 2 runs (90 to 93 atoms): 799 to 1,590 s each on 16 vCPUs (AMD EPYC, Intel Xeon).", "searches for saddles and their ends with a learned potential, and not DFT (93 atoms): 16 s on one shared H100.", "rev-vdW-DF2 force constants of an adsorbate by finite differences in our DFT code (93 atoms): 596 s on 16 vCPUs (AMD EPYC)."]}